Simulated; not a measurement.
{"formula": "GaS", "space_group": "P6_3/mmc", "property": "an insulator's gap by self-consistent GW, with excitons in the screening", "method": {"name": "QSGW with the vertex, starting from the crystal as relaxed in r²SCAN+rVV10", "program": "VASP 6.6.1; our DFT code", "as_run": ["QSGW with the vertex, by VASP on top of our DFT code's G₀W₀, on the structure that r²SCAN+rVV10 relaxed in our DFT code, without spin–orbit coupling or phonons. Starting from HSE06, the levels and orbitals are iterated in both G and the screening, first plainly and then with the attraction between electrons and holes in the screening."], "by_quantity": ["band gap, least direct gap: QSGW with the vertex"], "in_general": "Quasiparticle self-consistent GW, with a vertex that adds the attraction between electrons and holes to its screening, and so removes most of plain QSGW's excess. A like method missed measured gaps by 0.3 eV on average over 101 crystals (Großmann and colleagues, 2025). Spin–orbit coupling and phonons, which both narrow gaps, are left out. Our DFT code calculates the first step and VASP the further cycles. Our own scripts extrapolate the first step in plane waves and k-points, add the cycles' change, corrected for their coarse mesh, and interpolate onto denser bands.", "caveats": ["The vertex's step is from 12 k-points, with 38 filled bands and 21 empty ones. The numerical error is about ±0.24 eV, its largest part from the vertex's bands and cycles."]}, "notes": ["QSGW with the vertex, by VASP on top of our DFT code's G₀W₀, on the structure that r²SCAN+rVV10 relaxed in our DFT code, without spin–orbit coupling or phonons. Starting from HSE06, the levels and orbitals are iterated in both G and the screening, first plainly and then with the attraction between electrons and holes in the screening.", "The attraction between electrons and holes makes the electrons screen more strongly, and that is what narrows the gap."], "structure": {"cell": {"a": 3.579, "c": 15.565}, "sites": [["Ga", "4f", "1/3", "2/3", 0.1717], ["S", "4f", "1/3", "2/3", 0.6029]], "relaxed_in": "r²SCAN+rVV10", "starting_structure": "a measured one from the Crystallography Open Database"}, "values": {"band_gap_by_QSGW_with_the_vertex_in_eV": 3.09, "least_direct_gap_by_QSGW_with_the_vertex_in_eV": 3.36}, "notes_on_the_results": {"notes": ["Band gap by QSGW with the vertex: 3.09 eV, indirect, from Γ to M. The least direct gap is 3.36 eV, at Γ.", "Between the two edge states HSE06 gives a gap of 2.34 eV, one step of GW from it gives 3.08, QSGW gives 3.34 and QSGW with the vertex gives 3.09."], "on_the_method": {"uncertainty_of_the_calculation": {"band gap": "0.24 eV"}}}, "run_times": {"this_calculation": ["Our DFT code, G₀W₀@HSE06 quasiparticle energies with their ground state, 2 runs (8 atoms, 430 bands, 100 eV screening cutoff): 2.3 min (16 k-points) and 3.4 min (25 k-points) on 4 vCPUs (Intel Xeon).", "Our DFT code, G₀W₀@r²SCAN quasiparticle energies with their ground state, 3 runs (8 atoms, 12 k-points): from 33 s (430 bands, 100 eV screening cutoff) to 7.7 min (885 bands, 165 eV screening cutoff) on 4 vCPUs (Intel Xeon), summing to 9.8 min.", "Our DFT code, G₀W₀@r²SCAN quasiparticle energies with their ground state (8 atoms, 12 k-points, 1,698 bands, 260 eV screening cutoff): 26 min on 16 vCPUs (Intel Xeon).", "Our DFT code, r²SCAN+rVV10 single point with band energies (8 atoms, 98 k-points, bands at 6 k-points): 5 s on 4 vCPUs (Intel Xeon)."]}}